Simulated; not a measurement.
{"formula": "(NH4)2CrF6", "space_group": "P-3m1", "property": "magnetic ground state among collinear orders", "method": {"name": "r²SCAN+U+rVV10 (U = 1 eV on Cr)", "program": "dft", "known_error": "On oxides and halides with a U in our tests, it told rightly whether a magnet has a net moment or is an antiferromagnet in 158 of 184, missed measured ordered moments by 0.3 μB on average, and gave an order to 10 of 11 that really have none. Its competing phases and elements may have used any of our builds. Put on one zero, their energies agreed within 0.13 meV per atom in nine of ten, but about one magnetic run in fifty ended in another state."}, "notes": ["The moments are spins alone, and a site's is that within a sphere whose radius is about 0.4 of its atom's shortest bond.", "In our tests on five chlorides and bromides, the gap in r²SCAN with a U was up to 1.5 eV too narrow. We have tested no fluoride, whose gap may be several eV too narrow."], "caution": "Some of these results are doubtful; see the notes after them.", "structure": {"cell": {"a": 5.787, "c": 4.605}, "sites": [["N", "2d", "1/3", "2/3", 0.2956], ["H", "2d", "1/3", "2/3", 0.0736], ["H", "6i", 0.2373, 0.7627, 0.3702], ["Cr", "1a", 0, 0, 0], ["F", "6i", 0.15, 0.85, 0.7737]], "relaxed_in": "r²SCAN+U+rVV10 (U = 1 eV on Cr)", "starting_structure": "a calculated one from the Open Quantum Materials Database"}, "values": {"magnetic_order": "ferromagnetic", "kind_of_order_is_decided_in_this_method": false, "net_moment_μB_per_formula_unit": 2.0, "magnetisation_T": 0.17, "site_moments_μB": {"Cr": 1.63}, "list_of_orders": [{"order": "spins opposed in all of the Cr–Cr pairs at 4.60 Å and none at 5.79 Å", "energy_meV_per_magnetic_atom": -0.1}, {"order": "spins opposed in all of the Cr–Cr pairs at 4.60 Å and 2/3 at 5.79 Å", "energy_meV_per_magnetic_atom": -0.1}, {"order": "parallel spins", "energy_meV_per_magnetic_atom": 0}, {"order": "spins opposed in none of the Cr–Cr pairs at 4.60 Å and 2/3 at 5.79 Å", "energy_meV_per_magnetic_atom": 0.0}]}, "ground_state": {"method": "r²SCAN+U+rVV10", "program": "dft", "energy_above_hull_meV_per_atom": 60}, "notes_on_the_results": {"notes": ["By their coarse meshes of k-points, the list's energies can be several meV off.", "The lowest orders that were compared lie within 1 meV per magnetic atom of each other, so in this method the crystal would order only below about 10 K, if at all, unless other pairs of spins couple more strongly.", "The magnetic order is undecided, since the lowest states are too close to rank with confidence. One of them has opposed spins and no net moment, and the values are for another.", "No state is clearly lower than this one, of those found from five collinear starts. The list's distances and energies, per Cr, are from rougher runs with fewer k-points, on the structure relaxed from parallel spins. With the full k-points, and relaxed only where that promised a gain, the best other state lies 0.1 meV per Cr lower. That is so slight that parallel spins are shown by convention. The gap depends on the order: in r²SCAN+U+rVV10 and on the same k-points, another state, with opposed spins and no net moment, has a gap that is 0.12 eV wider. In the rougher runs, an opposed order at −0.1 meV per Cr has a gap in r²SCAN+U+rVV10 that is 0.17 eV wider than parallel spins'. The list leaves out the state without moments, which lies at +2066.", "The electrons with a U may settle in several states, and this is the lowest that a search found in this cell."]}}